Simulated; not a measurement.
{"formula": "Ti3Pt4Bi2Sb2", "space_group": "I-42m", "property": "electronic permittivity and Born charges", "method": {"name": "HSE06 perturbation theory, with the ions held, on the structure from r²SCAN", "program": "dft", "known_error": "In our tests of HSE06 on 19 crystals without moments, the electronic permittivity was typically 2% from the measured one, and at worst 35% too low."}, "notes": ["The structure's stability wasn't tested in HSE06.", "The values leave out spin–orbit coupling."], "caution": "Some of these results are doubtful; see the notes after them.", "values": {"electronic_permittivity": null, "refractive_index": null, "principal_refractive_indices": null, "birefringence": null, "reflectance_below_the_gap": null, "electronic_polarisability_Å3_per_formula_unit": null, "electronic_permittivity_tensor": null, "born_charges_e": null}, "structure": {"cell": {"a": 6.258, "c": 12.417}, "sites": [["Ti", "2a", 0, 0, 0], ["Ti", "4d", 0, 0.5, 0.25], ["Pt", "8i", 0.2304, 0.2304, 0.1356], ["Bi", "4c", 0, 0.5, 0], ["Sb", "4e", 0, 0, 0.2688]], "relaxed_in": "r²SCAN", "starting_structure": "a calculated one from the Open Quantum Materials Database"}, "ground_state": {"method": "r²SCAN", "program": "dft", "energy_above_hull_meV_per_atom": 16, "magnetic_order": "none"}, "notes_on_the_results": {"notes": ["Those differ slightly, which adds to the error of any difference between the runs, and can by itself fail a check.", "The numbers that follow are only as calculated, and are too unsure to count as results. The response to a field didn't converge with the k-points of our usual mesh, and no finer one was run.", "Electronic permittivity ε∞, with the ions held: 17.79 in the plane of a and b and 17.57 along c, with a mean of 17.72. Well below the gap and above the vibrations, the mean gives a refractive index of 4.210, and the birefringence is 0.026, with the lower index for a field along c.", "Born charges in e, as means over directions: Ti1 +2.80 (principal values +2.47, +2.96 and +2.96), Ti2 +2.56 (principal values +2.40, +2.40 and +2.89), Pt −3.80 (principal values −4.04, −3.98 and −3.37), Bi +1.65 (principal values +1.33, +1.47 and +2.13), Sb +1.99 (principal values +1.65, +2.10 and +2.20).", "Where the gap without exact exchange is narrow or closed, as it is here, HSE06's electronic permittivity can be far off.", "The remaining notes are on the crystal's structure and ground state.", "Without spin–orbit coupling, a narrow gap in r²SCAN of a compound of Sb, Te, Hg or Tl can be too wide as well as too narrow."]}, "run_times": {"this_property": ["HSE06 single point (11 atoms, 32 k-points): 43 s on 16 vCPUs (Intel Xeon).", "HSE06 DFPT permittivity and Born charges with their ground state (11 atoms, 32 k-points): 40 min on 16 vCPUs (Intel Xeon).", "r²SCAN DFPT permittivity and Born charges with their ground state (11 atoms, 32 k-points): 8.6 min on 4 vCPUs (Intel Xeon).", "r²SCAN DFPT permittivity and Born charges with their ground state (11 atoms, 5×5×5 k-mesh, further k-points of its own for the field's response): 60 s on 16 vCPUs (Intel Xeon).", "Together these used 12 vCPU-hours."]}}